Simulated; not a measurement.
{"formula": "BiTe", "space_group": "P-3m1", "property": "core-level shift in X-ray photoemission", "of": {"line": "Te 3d", "reference": "NiTe₂, in space group 164"}, "method": {"name": "r²SCAN without spin–orbit coupling, with a core electron lifted to the Fermi level on one atom in a supercell of 108 atoms, and the valence electrons relaxed (ΔSCF). Our own script subtracts the reference crystal's result", "program": "VASP 6.6.1", "known_error": "In our tests on 43 lines of metals it missed the measured shifts by 0.3 eV on average, and Pd's and Pt's in intermetallics were about 0.6 too high."}, "notes": ["The sites of Te are numbered as the structure lists them, and a value without a site is the mean over its atoms.", "A positive shift is a higher binding energy than the reference's. The initial-state part is from the level's depth in the ground state, and the screening part is positive where the hole is screened less well than in the reference. Satellites, vibrations and surfaces are left out.", "The level's depth is from the crystal's own cell, and the screening part from two runs of the supercell with the same settings, with the hole and without. There the hole's atom is a species of its own, and the others may have softer PAW files.", "The reference was calculated at its measured structure."], "caution": "The crystal's structure or ground state is in some doubt; see the notes after the results.", "structure": {"cell": {"a": 4.422, "c": 24.748}, "sites": [["Bi", "2c", 0, 0, 0.1278], ["Bi", "2d", "1/3", "2/3", 0.2911], ["Bi", "2d", "1/3", "2/3", 0.5335], ["Te", "2c", 0, 0, 0.3604], ["Te", "2d", "1/3", "2/3", 0.0593], ["Te", "2d", "1/3", "2/3", 0.7902]], "relaxed_in": "r²SCAN+rVV10", "starting_structure": "a measured one from the Crystallography Open Database"}, "values": {"binding_energy_from_the_fermi_level_eV": 572.76, "binding_energy_shift_eV": 0.14, "initial_state_part_eV": -0.25, "screening_part_eV": 0.39, "binding_energy_from_the_fermi_level_by_site_eV": {"Te1": 572.85, "Te2": 572.77, "Te3": 572.67}, "binding_energy_shift_by_site_eV": {"Te1": 0.23, "Te2": 0.15, "Te3": 0.05}, "initial_state_part_by_site_eV": {"Te1": -0.15, "Te2": -0.2, "Te3": -0.39}, "screening_part_by_site_eV": {"Te1": 0.37, "Te2": 0.35, "Te3": 0.44}, "counted_from": "the Fermi level", "reference_counted_from": "the Fermi level"}, "ground_state": {"method": "r²SCAN+rVV10", "program": "our DFT code", "energy_above_hull_meV_per_atom": 3, "magnetic_order": "none"}, "notes_on_the_results": {"notes": ["The remaining notes are on the crystal's structure and ground state.", "The ground state's bands, in r²SCAN+rVV10, touch or overlap only slightly, and that functional can close a real gap.", "Spin–orbit coupling takes the ground state's density of states at the Fermi level from 0.02 to 0.07 per eV per atom."]}, "run_times": {"this_property": ["VASP, r²SCAN ground state with its core levels, 2 runs: 87 s (3 atoms, 3,757 k-points) and 1.8 min (12 atoms, 242 k-points) on 16 vCPUs.", "VASP, r²SCAN ΔSCF core-level binding energy from a ground state and a core-hole run, 4 runs: from 10 min (54 atoms, 25 k-points) to 36 min (108 atoms, 9 k-points) on 16 vCPUs, summing to 91 min.", "Together these used 25 vCPU-hours.", "Its runs, timed or not, include those on its reference."]}}